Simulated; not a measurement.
{"material": "amorphous Fe₅₆B₂₄Ti₂₀", "nominal_atomic_percent": {"B": 24.0, "Fe": 56.0, "Ti": 20.0}, "how_its_cells_were_made": "The learned potential PET-OMat-S 1.0 cooled 4 melts of about 100 atoms (starting temperature 2500 to 2800 K) at 69 to 77 K/ps, with its pressure corrected to DFT's, to 45% of their starting temperature, and then to 300 K in a few ps. VASP, in r²SCAN at one k-point, with collinear spin from a ferromagnetic start, then relaxed each glass's atoms and volume at 0 K. So fast a quench leaves more disorder than a real glass has, and the composition may really crystallise or unmix.", "cell": "Number 4 of 4. One cell's values scatter about the glass's.", "atoms_in_the_cell": {"B": 24, "Fe": 56, "Ti": 20}, "structure": {"method": "A learned potential's quench, relaxed in r²SCAN by VASP.", "cubic_cell_side_angstrom": 10.356, "positions_angstrom": {"B": [[3.87, 7.3, 8.1], [1.56, 4.75, 9.32], [4.09, 9.88, 1.02], [1.76, 3.85, 5.61], [7.64, 2.94, 5.83], [5.49, 0.86, 7.73], [2.01, 6.95, 5.31], [6.26, 3.0, 1.42], [5.51, 5.65, 3.35], [10.35, 1.43, 4.39], [0.94, 10.22, 1.71], [7.66, 8.24, 5.47], [9.06, 9.13, 5.08], [8.82, 1.94, 9.18], [4.76, 8.55, 5.37], [4.46, 8.24, 1.57], [8.76, 1.4, 0.47], [7.78, 5.55, 9.01], [2.98, 2.67, 2.35], [10.18, 7.24, 9.73], [2.64, 5.23, 0.24], [4.64, 5.28, 4.87], [2.52, 10.31, 6.23], [8.8, 0.83, 3.37]], "Fe": [[6.2, 4.08, 4.72], [6.37, 9.58, 8.58], [4.79, 1.39, 1.83], [9.93, 4.75, 2.61], [2.21, 9.36, 10.18], [2.55, 1.1, 0.97], [9.85, 5.51, 8.87], [6.44, 7.48, 2.48], [4.83, 3.89, 2.62], [5.08, 3.01, 8.39], [4.3, 8.28, 9.77], [5.74, 2.3, 6.23], [6.38, 10.02, 5.89], [10.35, 9.6, 3.51], [1.86, 6.93, 9.27], [3.75, 4.16, 6.62], [2.65, 5.22, 4.58], [0.32, 8.35, 0.91], [0.31, 5.39, 4.86], [8.5, 10.16, 9.45], [4.2, 0.59, 9.5], [6.36, 6.75, 4.85], [3.96, 6.79, 6.19], [8.59, 0.9, 5.38], [1.59, 1.9, 6.09], [2.47, 2.85, 8.71], [9.93, 1.02, 7.66], [8.27, 7.79, 9.03], [0.59, 5.8, 0.72], [2.09, 8.24, 7.14], [2.6, 8.85, 4.8], [7.56, 1.36, 7.48], [8.29, 4.89, 5.07], [8.95, 9.85, 1.56], [2.57, 9.11, 2.32], [7.4, 1.31, 1.88], [2.58, 4.84, 2.3], [8.82, 2.91, 3.83], [3.66, 1.55, 7.12], [4.19, 9.35, 7.34], [8.5, 9.29, 7.1], [0.14, 7.74, 5.7], [1.9, 0.3, 8.15], [3.88, 5.32, 8.84], [0.13, 3.24, 8.64], [4.24, 0.4, 5.18], [6.19, 7.84, 6.99], [8.02, 3.66, 8.06], [7.57, 9.52, 3.61], [1.11, 3.16, 3.73], [0.5, 10.1, 5.88], [2.69, 7.13, 1.14], [6.04, 6.77, 9.12], [10.21, 1.64, 2.16], [0.16, 8.85, 8.46], [6.36, 4.44, 10.03]], "Ti": [[6.51, 1.73, 3.99], [8.73, 3.64, 0.42], [0.38, 0.82, 10.03], [7.35, 4.73, 2.57], [5.11, 9.63, 3.25], [4.92, 5.99, 1.05], [1.55, 5.53, 7.14], [3.74, 2.87, 4.51], [4.08, 3.27, 0.33], [8.73, 7.2, 3.72], [8.64, 6.45, 6.88], [8.35, 6.66, 0.78], [6.57, 1.7, 9.87], [1.24, 3.35, 0.85], [3.88, 7.12, 3.59], [6.39, 9.22, 0.67], [9.92, 3.31, 6.18], [1.1, 7.1, 3.1], [2.12, 0.82, 3.61], [6.09, 5.09, 7.04]]}}, "density": {"method": "The volume that VASP's r²SCAN gave after the learned potential's quench.", "known_error": "Against 31 measured amorphous metals it was 3% high on average, and its root-mean-square error in a change was 9%.", "g_per_cm3": 6.5}}